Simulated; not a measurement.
{"formula": "BaGeSe2", "space_group": "Pmc2_1", "property": "spin–orbit splittings at the band edges", "method": {"name": "r²SCAN with spin–orbit coupling", "program": "dft", "known_error": "In our tests on 11 semiconductors with no atom heavier than tellurium, r²SCAN's split-off energies were typically 5% under the measured ones (in Carrier and Wei, arXiv:cond-mat/0403409), while its gaps are usually too narrow, and its spin splittings have had only one test against measurement (Sakano et al., arXiv:1205.3005)."}, "notes": ["The bands, and so the gap, were made self-consistent with spin–orbit coupling, with no atom moved.", "Coordinates of k are in the reciprocal axes of the conventional cell."], "caution": "The crystal's structure or ground state is in some doubt; see the notes after the results.", "values": {"r²SCAN_gap_without_the_coupling_eV": 1.07, "r²SCAN_gap_with_the_coupling_eV": 1.0, "valence_top_at": "near k = (0.09, 0.5, 0)", "conduction_bottom_at": "near k = (0.02, 0.5, 0)", "valence_spin_splitting_meV": 47, "conduction_spin_splitting_meV": 12, "conduction_spin_splitting_coefficient_α_eV_Å": 0.21}, "structure": {"cell": {"a": 4.284, "b": 4.554, "c": 11.793}, "sites": [["Ba", "2a", 0, 0.2101, 0], ["Ge", "2b", 0.5, 0.3822, 0.2296], ["Se", "2a", 0, 0.277, 0.716], ["Se", "2b", 0.5, 0.2936, 0.43]], "relaxed_in": "r²SCAN+rVV10", "starting_structure": "a calculated one from the Open Quantum Materials Database"}, "ground_state": {"method": "r²SCAN+rVV10", "program": "dft", "energy_above_hull_meV_per_atom": 82, "magnetic_order": "none"}, "notes_on_the_results": {"notes": ["Without the coupling, neither edge is a threefold level that lies clear of the other bands, so no split-off energy is given.", "Spins at the valence edge: the band's two branches lie 47 meV apart. The edge lies 0.133 Å⁻¹ from the zone-boundary point k = (0, 0.5, 0), where time reversal makes them meet, and 95 meV higher than the band there. That is more than the splitting, so the edge has been moved by something else, and no linear coefficient describes it. Close to that point the band's branches part by 2αk, with α of 0.44 eV Å along [0 1 0], 0.14 along [1 0 0], and next to nothing at right angles to both, which doesn't count as the edge's.", "Spins at the conduction edge: the band's two branches lie 12 meV apart. The edge lies 0.031 Å⁻¹ from the zone-boundary point k = (0, 0.5, 0), where time reversal makes them meet, and 3.1 meV lower than the band there. Near that point they part by 2αk, with a linear coefficient α of 0.21 eV Å along [1 0 0] and next to nothing across it. The spins keep mostly to one axis, along [0 1 0]. Their component along it makes up 99% of their squared length, with each direction of k weighted by its splitting squared. Rashba's pattern makes up 58% of the spins' squared length, with the same weights.", "The remaining notes are on the crystal's structure and ground state.", "At its size, the gap in r²SCAN+rVV10 is typically 20 to 40% too narrow, by our tests, and can be under half the real one."]}, "run_times": {"this_property": ["r²SCAN single point, 2 runs (8 atoms): 11 s (36 k-points) and 18 s (168 k-points) on 4 vCPUs (AMD EPYC).", "r²SCAN single point with band energies, 5 runs (8 atoms, 36 k-points): from 7 s (bands at 21 k-points) to 34 s (bands at 85 k-points) on 4 vCPUs (AMD EPYC), summing to 80 s.", "r²SCAN+SOC single point with band energies (8 atoms, 36 k-points, with a search for the band edges over many further k-points): 46 s on 16 vCPUs (AMD EPYC).", "Together these used 20 vCPU-minutes."]}}